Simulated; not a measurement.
{"material": "Pbca HfO₂(010) on Im-3m W(100)", "what": "A dielectric film's permittivity, and the inverse capacitance of its ideal interface, calculated in r²SCAN+rVV10", "check_against_measurements": "The interface capacitance from this method failed its check against measurements, so it is only an ideal, abrupt interface's and shouldn't be taken for a real device's. On six measured capacitors it did worse than guessing, being about 60 m²/F too low for two of amorphous Al₂O₃, for which sapphire stood in, and from 7 too low to 9 too high for the others. The permittivities were far better than guessing, but also missed the bars that were set beforehand: the static one through a few crystals with soft modes, and the electronic one narrowly.", "cell": {"method": "Both lattices are from r²SCAN+rVV10 in VASP, and the electrode is strained to fit the film. This is the pair's smallest fit, whose faces needn't be those that would grow. The learned potential PET-MAD, with D3's dispersion, relaxed 32 placings and chose the endings and how the two lie. r²SCAN+rVV10 in our DFT code then relaxed the stack to 0.01 eV/Å, within any symmetry that it nearly had, and with the electrode's last 3 Å held where that potential left it. The DFT runs have no spin. It wasn't searched for unstable modes, and nothing tests whether the two would react.", "film": {"bulk_lattice_lengths_A": [5.037, 9.968, 5.214], "atoms": 144, "thickness_between_outer_atoms_A": 29.3, "plane_at_the_interface_before_relaxing": "4 O"}, "electrode": {"bulk_lattice_lengths_A": [3.159, 3.159, 3.159], "atoms": 35, "thickness_between_outer_atoms_A": 9.1, "plane_at_the_interface_before_relaxing": "5 W", "strain_in_the_plane": "+4.4% and +0.9%"}, "shortest_distance_across": "2.11 Å, from the electrode's W to the film's O"}, "definitions": "The permittivity is along the film's normal. For a film of thickness t, 1/C per area is t/(ε ε₀) plus this one interface's inverse capacitance, and a capacitor's other interface adds its own. t counts from where the film would begin if all its atoms had the density of its middle, and each Å by which that plane is moved into the film adds 11.29/ε m²/F. A negative value only means that the film acts thinner than t. The added oxide thickness is the same quantity in Å of SiO₂. The electrode's imperfect screening is included. A small part of that, the Fermi level's rise within its bands, was worked out from its levels outside the program. Here t counts from 1.18 Å above the electrode's highest atom. Our DFT code's own output counts t from the input's dielectric_boundary, midway between the two sides, and lacks that small part, so it prints another value.", "with_relaxed_ions": {"method": "r²SCAN+rVV10, on 4×4 k-points with 0.15 eV of Gaussian smearing. A charged sheet over the film draws in 3×10¹² electrons per cm², and the values come from a straight line through the potential's change in the film. The ions relax in its field, at 0 K, with the film free along its normal and in shear but clamped in its plane. Constant forces cancel those that the first relaxation left.", "program": "Our DFT code (PAW, 500 eV)", "known_error": "The permittivity was a median of 4% from measurements at room temperature, on 39 crystals, but four of the five measured above 30 came out 18 to 110% too high. The inverse capacitance failed its check, and in trials on about 40 stacks a thicker film, a tighter relaxation or an electrode's finer k-mesh moved it by up to 0.8 m²/F, but for one that then fell into another structure.", "errors_from_the_lines_bend_and_any_leak_alone": {"permittivity": 0.06, "inverse_capacitance_m2_per_F": 0.02}, "static_permittivity": 22.7, "inverse_interface_capacitance_m2_per_F": -1.1, "added_oxide_thickness_A": -0.4}, "with_frozen_ions": {"method": "r²SCAN+rVV10, on 4×4 k-points with 0.15 eV of Gaussian smearing. A charged sheet over the film draws in 3×10¹² electrons per cm², and the values come from a straight line through the potential's change in the film. The ions are frozen.", "program": "Our DFT code (PAW, 500 eV)", "known_error": "The permittivity was 5% too high on average, against 36 measured crystals. This inverse capacitance wasn't compared with measurements. A k-mesh twice as fine moved it by up to 0.3 m²/F on ten electrodes. VASP repeated it within 0.5 on five of the six stacks that had a value in both codes.", "errors_from_the_lines_bend_and_any_leak_alone": {"permittivity": 0.003, "inverse_capacitance_m2_per_F": 0.02}, "electronic_permittivity": 4.88, "inverse_interface_capacitance_m2_per_F": -1.6, "added_oxide_thickness_A": -0.5}, "bulk_crystal": {"method": "The dielectric response of the film's bulk crystal in r²SCAN+rVV10, along the film's normal, at 0 K and in a fixed cell", "program": "our DFT code", "known_error": "Against measurements, the electronic value was 5% too high on average (41 crystals). The static one was a median of 5% off (43), but up to 60% too high where a mode is soft, and over three times too high in rutile.", "pressure_at_this_lattice_GPa": 1.1, "static_permittivity": 22.4, "electronic_permittivity": 4.88}, "structure": {"about": "As relaxed above. The first 144 atoms are the film's.", "cell_in_the_plane_A": [[5.037, 5.214], [-5.037, 5.214]], "symbols": "O O Hf Hf O O O O Hf Hf O O O O Hf Hf O O O O Hf Hf O O O O Hf Hf O O O O Hf Hf O O O O Hf Hf O O O O Hf Hf O O O O Hf Hf O O O O Hf Hf O O O O Hf Hf O O O O Hf Hf O O O O Hf Hf O O O O Hf Hf O O O O Hf Hf O O O O Hf Hf O O O O Hf Hf O O O O Hf Hf O O O O Hf Hf O O O O Hf Hf O O O O Hf Hf O O O O Hf Hf O O O O Hf Hf O O O O Hf Hf O O W W W W W W W W W W W W W W W W W W W W W W W W W W W W W W W W W W W", "positions_A": "-0.45 9.65 45.86; 2.07 3.40 45.86; -1.31 8.17 44.89; 1.21 4.88 44.89; -2.52 6.42 44.07; 0.00 1.42 44.07; 2.59 3.93 43.46; 0.07 9.12 43.46; 1.30 2.39 42.63; -1.22 5.45 42.63; 0.67 0.66 41.69; -1.85 7.18 41.69; 3.21 4.59 40.87; 0.69 3.25 40.87; -1.20 8.02 39.94; 1.32 5.03 39.94; 0.02 6.46 39.02; -2.50 6.59 39.02; 0.04 3.98 38.55; 2.56 3.86 38.55; 1.26 2.43 37.63; -1.25 5.41 37.63; -3.14 5.87 36.69; -0.63 7.18 36.69; 4.41 4.58 35.88; 1.89 3.26 35.88; -1.25 8.01 34.94; 1.26 5.04 34.94; -2.48 6.47 34.02; 0.04 1.37 34.02; 2.54 3.98 33.55; 0.02 9.07 33.55; 1.31 2.43 32.63; -1.20 5.40 32.63; -4.35 5.87 31.69; -1.83 7.18 31.69; 3.20 4.58 30.88; 0.69 3.26 30.88; -1.20 8.01 29.94; 1.32 5.04 29.94; 0.02 6.47 29.02; -2.50 6.59 29.02; 0.04 3.98 28.56; 2.56 3.86 28.56; 1.26 2.43 27.64; -1.25 5.40 27.64; -3.14 5.87 26.70; -0.62 7.18 26.70; 4.41 4.57 25.88; 1.89 3.26 25.88; -1.26 8.01 24.94; 1.26 5.04 24.95; -2.48 6.46 24.02; 0.04 1.37 24.03; 2.54 3.98 23.56; 0.02 9.07 23.56; 1.32 2.44 22.63; -1.20 5.39 22.62; 0.68 0.66 21.70; -1.83 7.18 21.71; 3.21 4.58 20.90; 0.70 3.26 20.87; -1.21 8.04 19.97; 1.36 5.06 19.94; 0.04 6.49 19.08; -2.49 6.58 19.07; 0.05 4.00 18.54; 2.56 3.85 18.55; 1.27 2.45 17.69; -1.27 5.42 17.81; -2.92 6.08 16.59; -0.54 7.05 16.64; -0.45 4.44 45.86; -2.97 3.40 45.86; -1.31 2.95 44.89; -3.83 4.88 44.89; 2.52 6.42 44.07; 0.00 6.64 44.07; -2.45 3.93 43.46; 0.07 3.91 43.46; 1.30 7.60 42.63; 3.82 5.45 42.63; 0.67 5.88 41.69; -1.85 1.96 41.69; -1.83 4.59 40.87; 0.69 8.47 40.87; -1.20 2.81 39.94; -3.72 5.03 39.94; 0.02 1.25 39.02; 2.54 6.59 39.02; 0.04 9.19 38.55; -2.48 3.86 38.55; 1.26 7.65 37.63; 3.78 5.41 37.63; 1.89 5.87 36.69; -0.63 1.97 36.69; -0.63 4.58 35.88; 1.89 8.48 35.88; -1.25 2.80 34.94; -3.77 5.04 34.94; 2.56 6.47 34.02; 0.04 6.59 34.02; -2.50 3.98 33.55; 0.02 3.86 33.55; 1.31 7.65 32.63; 3.83 5.40 32.63; 0.69 5.87 31.69; -1.83 1.97 31.69; -1.83 4.58 30.88; 0.69 8.48 30.88; -1.20 2.80 29.94; -3.72 5.04 29.94; 0.02 1.25 29.02; 2.54 6.59 29.02; 0.04 9.19 28.56; -2.48 3.86 28.56; 1.26 7.65 27.64; 3.78 5.40 27.63; 1.89 5.87 26.70; -0.63 1.97 26.70; -0.62 4.58 25.89; 1.90 8.48 25.88; -1.25 2.80 24.95; -3.77 5.04 24.95; 2.56 6.47 24.03; 0.04 6.58 24.02; -2.50 3.98 23.56; 0.02 3.86 23.56; 1.31 7.64 22.64; 3.83 5.41 22.66; 0.70 5.86 21.70; 3.21 7.18 21.69; -1.84 4.56 20.86; 0.67 8.49 20.91; -1.20 2.75 19.92; -3.76 5.04 19.96; 0.07 1.27 18.98; 2.56 6.56 19.01; 0.02 9.17 18.58; -2.50 3.86 18.54; 1.24 7.64 17.69; 3.83 5.24 17.34; 1.99 5.93 16.62; -0.56 1.86 16.63; 0.70 1.35 6.00; 3.72 5.52 7.33; 0.70 1.35 8.97; 3.73 5.53 10.48; 0.69 1.36 12.04; 3.74 5.48 13.60; 2.75 7.49 15.09; -1.31 5.52 6.00; -3.33 4.48 7.33; -1.32 5.52 8.97; -3.33 4.48 10.49; -1.33 5.52 12.03; -3.34 4.39 13.62; 0.71 1.33 15.02; -0.30 8.65 6.00; -2.32 7.61 7.33; -0.31 8.65 8.97; -2.33 7.60 10.48; -0.30 8.65 12.03; -2.34 7.67 13.57; 1.75 4.52 15.06; 2.72 7.61 6.00; 0.70 6.57 7.33; 2.71 7.61 8.97; 0.70 6.57 10.48; 2.73 7.61 12.04; 0.72 6.56 13.56; -0.33 8.54 15.12; 1.71 4.48 6.00; -0.31 3.44 7.33; 1.70 4.48 8.97; -0.31 3.44 10.49; 1.70 4.48 12.02; -0.30 3.51 13.63; -1.39 5.69 15.02"}, "run_times": ["structure search with the learned potential PET-MAD and D3 (179 atoms): 235 s on 16 vCPUs (Intel Xeon).", "r²SCAN+rVV10 relaxation of the stack in our DFT code (179 atoms): 1,592 s on 32 vCPUs (AMD EPYC).", "r²SCAN+rVV10 gating of the stack with frozen ions in our DFT code (179 atoms): 1,418 s on 32 vCPUs (AMD EPYC).", "r²SCAN+rVV10 gating of the stack with relaxed ions in our DFT code (179 atoms): 9,438 s on 60 vCPUs (Intel Xeon).", "r²SCAN+rVV10 dielectric response of the bulk crystal in our DFT code (24 atoms): 160 s on 16 vCPUs (AMD EPYC)."]}